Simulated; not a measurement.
{"formula": "ScOs2", "space_group": "P6_3/mmc", "property": "relaxed structure and ground state", "method": {"name": "rVV10", "program": "VASP 6.6.1", "in_general": "The crystal is relaxed with density functional theory in VASP, a plane-wave PAW code, using rVV10, a nonlocal van der Waals functional, with spin. DFT starts from a learned potential's guess (PET-MAD or PET-OMat) where that lies near the starting structure, and from the starting structure too where the guess goes far. A few collinear magnetic orders are tried wherever a moment survives, and the relaxation keeps the starting symmetry unless such an order lowers it. All this is at 0 K, for perfectly ordered crystals, without zero-point energy, spin–orbit coupling or a Hubbard U. VASP gives the energies, forces and stresses, and our own optimiser moves the atoms and the cell, with the stress corrected for the finite cutoff."}, "values": {"volume_Å3_per_atom": 17.17, "density_g_per_cm3": 13.72, "formation_energy_eV_per_atom": -0.37, "band_gap_eV": 0.0, "magnetic_order": "none"}, "structure": {"cell": {"a": 5.261, "c": 8.594}, "sites": [["Sc", "4f", "1/3", "2/3", 0.0672], ["Os", "2a", 0, 0, 0], ["Os", "6h", 0.8265, 0.653, 0.25]], "relaxed_in": "rVV10", "starting_structure": "a calculated one from the Materials Project", "before_relaxation": {"space_group": "P6_3/mmc", "cell": {"a": 5.177, "c": 8.597}, "sites": [["Sc", "4f", "1/3", "2/3", 0.067], ["Os", "2a", 0, 0, 0], ["Os", "6h", 0.8272, 0.6544, 0.25]]}}, "notes_on_the_results": {"notes": ["Relaxed ScOs₂: space group P6_3/mmc, 12 atoms in the primitive cell, 17.17 Å³ per atom, 13.72 g/cm³", "Neighbours: Sc has 12 Os (6 at 3.06 and 6 at 3.09 Å) and 4 Sc (1 at 3.14 and 3 at 3.25 Å). Os1 has 6 Os at 2.67 Å and 6 Sc at 3.09 Å [icosahedron]. Os2 has 6 Os (2 at 2.52, 2 at 2.67 and 2 at 2.74 Å) and 6 Sc (4 at 3.06 and 2 at 3.09 Å) [icosahedron].", "Formation energy: −0.370 eV per atom, from hcp Sc (space group P6_3/mmc) and hcp Os (space group P6_3/mmc).", "Magnetism: no moments. No lower state came from starting with parallel or opposed spins.", "Band gap (rVV10): none, so it is a metal. The density of states at the Fermi level, averaged over about 0.1 eV, is 1.02 per eV per atom."]}, "run_times": {"this_calculation": ["VASP, rVV10 single point, 10 runs (12 atoms): from 96 s (144 k-points, light settings) to 3.8 min (144 k-points, spin-polarised, light settings) on 16 vCPUs, summing to 24 min.", "The learned potential PET-OMat, finite-difference Hessian to precondition DFT's relaxation, 2 runs (12 atoms): 9 to 10 s each on 4 vCPUs (AMD EPYC).", "VASP, rVV10 relaxation, 2 runs (12 atoms): 5.2 min (144 k-points, 3 steps) and 7.6 min (320 k-points, 4 steps) on 16 vCPUs (Intel Xeon).", "VASP, rVV10 single point with band energies (12 atoms, 320 k-points, bands at 64 k-points): 5.0 min on 16 vCPUs (Intel Xeon).", "Together these used 11 vCPU-hours."]}}